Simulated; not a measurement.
{"formula": "Mn2HfF8", "space_group": "C2/m", "property": "magnetic ordering temperature, exchange couplings and magnons", "method": {"name": "r²SCAN+U (U = 1.7 eV on Mn) fit to collinear orders' energies, with a classical Monte Carlo", "program": "The DFT code and UppASD 6.0.2", "known_error": "On oxides and fluorides with a U it was mostly too low, and came within a quarter of the measured ordering temperature for 7 of 9 in our first test but only 1 of 11 in a second, where it gave 0.1 to 2 times the measured one, and it was far too high for a ferromagnetic iodide."}, "notes": ["The couplings are from the energies of collinear orders, with the relaxed crystal held. 19 runs were made, in cells of up to 22 atoms. The k-meshes have 32 to 64 points.", "The Curie–Weiss temperature is much rougher than an ordering temperature, and can have the wrong sign where couplings compete.", "A coupling's neighbours are the number of such pairs that an atom of its first site has, on average.", "With the same couplings, quantum spins S would have mean-field and Curie–Weiss temperatures (S + 1)/S times as large as these classical ones.", "With a U the couplings and magnons may still be too strong. Classical spins order too low, which can hide that in the temperature.", "The values leave out spin–orbit coupling.", "The remaining notes are on the crystal's structure and ground state.", "In our tests on five chlorides and bromides, the gap in r²SCAN with a U was up to 1.5 eV too narrow. We have tested no fluoride, whose gap may be several eV too narrow.", "r²SCAN+U can choose the wrong magnetic order, or give one to a crystal that really has none."], "caution": "Some of these results are doubtful; see the notes after them.", "values": {"neel_temperature_K": null, "mean_field_temperature_K": 22, "curie_weiss_temperature_K": -9.3, "model_keeps_the_order": true, "magnon_bandwidth_meV": 2.8, "fastest_magnon_speed_km_per_s": 0.92, "mean_spins_with_what_they_induce_μB": {"Mn": 5.0}, "chief_couplings": [{"pair": "Mn–Mn", "distance_Å": 3.29, "neighbours": 1, "spins": "parallel", "J_meV": 1.59}, {"pair": "Mn–Mn", "distance_Å": 3.37, "neighbours": 1, "spins": "opposed", "J_meV": 0.87}, {"pair": "Mn–Mn", "distance_Å": 4.42, "neighbours": 2, "spins": "opposed", "J_meV": -2.43}]}, "structure": {"cell": {"a": 9.346, "b": 7.128, "c": 4.425, "beta": 102}, "sites": [["Mn", "4i", 0.3639, 0, 0.6828], ["Hf", "2a", 0, 0, 0], ["F", "4i", 0.1466, 0, 0.7327], ["F", "4i", 0.406, 0, 0.2218], ["F", "8j", 0.1205, 0.2043, 0.2432]], "relaxed_in": "r²SCAN+U (U = 1.7 eV on Mn)", "starting_structure": "a calculated one from the Alexandria database"}, "ground_state": {"method": "r²SCAN+U", "program": "dft", "energy_above_hull_meV_per_atom": 45, "magnetic_order": "antiferromagnetic"}, "notes_on_the_results": {"notes": ["They are fitted to E = −Σ J e·e over pairs of unit vectors, so a positive J favours parallel spins. There are 7 couplings, out to 6.7 Å, which take in those of longer bonds. Of the couplings, 4 are too small to tell from none, and taken as none. The fit misses the energies by 0.12 meV per spin, where those energies span 6.7 meV per spin. So large a misfit could hide weak couplings that matter, so the results are rough.", "All of one atom's couplings add up to: Mn +5.59 meV. In such a sum each counts as positive where it favours this order. In the model, parallel spins lie 4.0 meV per spin above this order, with the structure held.", "In the model this order is stable against every small turn, so no spiral, canting or other order lies lower.", "In a classical Monte Carlo (UppASD) it orders at 0.91 K, against 22 K in mean field. Its couplings of over a twentieth of the strongest join the spins only into chains. The Monte Carlo's figure then rests on what little holds the order together, and on the shape of the sample that was simulated, so it isn't given as a value. Whether and where the real crystal orders would also depend on quantum fluctuations and on the anisotropy, which is left out.", "The magnons are from linear spin-wave theory without anisotropy. The long waves' speed in the slowest direction couldn't be settled."]}, "run_times": {"this_property": ["r²SCAN+U single point, 13 runs (spin-polarised): from 12 s (11 atoms, 64 k-points) to 35 s (22 atoms, 36 k-points) on 4 vCPUs (AMD EPYC), summing to 5.1 min.", "r²SCAN+U single point, 6 runs (22 atoms, spin-polarised): from 9 s (32 k-points) to 12 s (36 k-points) on 16 vCPUs (AMD EPYC), summing to 63 s.", "UppASD, classical Heisenberg Monte Carlo temperature scan with the model's ground state and spin waves (4 spins and 8 couplings per cell, supercells of some thousands of spins): 17 s on 16 vCPUs (AMD EPYC).", "Together these used 42 vCPU-minutes."]}}